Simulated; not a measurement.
{"formula": "CaMg2Ag3", "space_group": "P4/mmm", "property": "orbital make-up of the electronic states", "method": {"name": "r²SCAN, with Löwdin's projections of the states", "program": "our DFT code", "known_error": "In our tests on 61 crystals, our DFT code and VASP agreed within 0.05 eV on a centre and 1 point on a share nine times in ten, but another choice of orbitals often changes a share by 10 to 60% of itself, and typically moves a centre by 0.1 eV, or by 0.3 for an early metal's d and 0.7 for a metal's p."}, "notes": ["Our DFT code projects the states on free atoms' orbitals, made orthogonal by Löwdin's method, and our own script averages over energy, so counts and shares are approximate.", "A shell's centre is the mean energy of the middle 80% of its filled states, over all its element's atoms, and its marks are the means around their 10% and 90% points. Its count includes its share of the bonds, so a formally empty shell has one too.", "Energies are from the Fermi level, and states are counted down to −12 eV. A shell may have gaps between its marks, so its centre is a mean and needn't be a level. Weight in a distant band can pull a mark far out, and the centre too.", "Densities of states are of both spins, and are converged to about 5%, except beside narrow peaks and in dips. Those at the Fermi level are averaged over about 0.1 eV, so beside a steep edge they take in its tail.", "The empty d shell of Ca is projected on for the shares, and not for the counts.", "The d shell of Ca is wide enough to take in part of the neighbours' states, so its weight at the Fermi level can be too high."], "caution": "Some of these results are doubtful; see the notes after them.", "values": {"filled_shells": {"Ag 4d": {"electrons_per_atom": 9.9, "centre_eV": -5.21, "lower_mark_eV": -5.9, "upper_mark_eV": -4.6}}, "states_at_the_fermi_level_per_eV_per_atom": 0.38, "mean_states_per_eV_per_atom_in_ranges_from_the_fermi_level": {"−1.5 to 0 eV": 0.34, "−0.3 to 0 eV": 0.39, "0 to 0.3 eV": 0.38, "0 to 1.5 eV": 0.37}, "shares_at_the_fermi_level_percent": {"Ca 3d": 25, "Ag 4d": 4, "the rest": 72}, "states_at_the_fermi_level_per_eV_per_atom_of_its_element": {"Ca 3d": 0.57, "Ag 4d": 0.027}}, "structure": {"cell": {"a": 3.44, "c": 10.309}, "sites": [["Ca", "1a", 0, 0, 0], ["Mg", "2g", 0, 0, 0.3449], ["Ag", "1d", 0.5, 0.5, 0.5], ["Ag", "2h", 0.5, 0.5, 0.2017]], "relaxed_in": "r²SCAN", "starting_structure": "a calculated one from the Alexandria database"}, "ground_state": {"method": "r²SCAN", "program": "our DFT code", "energy_above_hull_meV_per_atom": 33, "magnetic_order": "none"}, "notes_on_the_results": {"notes": ["Within 1.5 eV of the Fermi level the density of states, per eV and atom and averaged over about 0.1 eV, is highest (0.42) at +0.70 eV. Within 1.5 eV of the Fermi level it is lowest (0.27) at the lower end of that range.", "The rest of the states lies in shells that aren't named, such as most elements' outer s, or in no orbital, as between the atoms. At the Fermi level it is so large that the named shells are a poor description. Most metals' empty p shells aren't projected on, so their neighbours' counts and shares take in part of that weight."]}, "run_times": {"this_property": ["Our DFT code, r²SCAN single point with density of states, 2 runs (6 atoms, 400 k-points, 2,527-point k-mesh for the density of states): 32 to 33 s each on 4 vCPUs (AMD EPYC).", "Of these, the runs added for the analysis of the shells (methods run: r²SCAN) used 2.2 vCPU-minutes.", "Of these, the runs added for the analysis of the Fermi level (methods run: r²SCAN) used 2.1 vCPU-minutes.", "A calculation may also rest on runs that weren't added for it."]}}